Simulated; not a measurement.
{"formula": "ThSnTe3", "space_group": "P2_1/m", "property": "relaxed structure and formation energy", "method": {"name": "r²SCAN+rVV10", "program": "our DFT code"}, "notes": ["A learned potential took the relaxation's first steps, and DFT finished it. No distortion of lower symmetry was looked for, except any that an order of spins or orbitals brings, so the crystal may be unstable against one.", "The values with spin–orbit coupling rest on a further run, with no atom moved. All the others leave it out. In our tests on ThN and ThTe, the coupling raised the formation energy by 0.01 eV per atom in our DFT code, but by 0.06 and 0.03 in VASP.", "The hull is built from a list of measured and predicted phases of these elements, in the same method. Most of those were relaxed by a learned potential and then loosely by DFT, which in a few left the potential's cell as it was.", "In our tests the cohesive energies of Th to Cm missed by up to 1 eV per atom.", "A label such as Te1 counts that element's sites, in the structure's order.", "The formation energy is relative to fcc Th, grey Sn and trigonal Te.", "Our list of phases has no other structure of this formula, so none was compared.", "Thorium has no stable isotope, so this crystal is radioactive.", "Without spin–orbit coupling, a narrow gap in r²SCAN+rVV10 of a compound of Sb, Te, Hg or Tl can be too wide as well as too narrow."], "structure": {"cell": {"a": 8.665, "b": 4.37, "c": 9.553, "beta": 110.73}, "sites": [["Th", "2e", 0.014, 0.25, 0.2362], ["Sn", "2e", 0.5625, 0.25, 0.3065], ["Te", "2e", 0.1567, 0.25, 0.6059], ["Te", "2e", 0.1936, 0.25, 0.9935], ["Te", "2e", 0.6846, 0.25, 0.6407]], "relaxed_in": "r²SCAN+rVV10", "before_relaxation": {"source": "a calculated one from the Alexandria database", "space_group": "P2_1/m", "cell": {"a": 8.753, "b": 4.389, "c": 9.625, "beta": 111.15}, "sites": [["Th", "2e", 0.014, 0.25, 0.2359], ["Sn", "2e", 0.5609, 0.25, 0.3057], ["Te", "2e", 0.1555, 0.25, 0.6064], ["Te", "2e", 0.1914, 0.25, 0.994], ["Te", "2e", 0.6872, 0.25, 0.6413]]}}, "values": {"formation_energy_eV_per_atom": -0.947, "energy_above_hull_meV_per_atom": 21, "cohesive_energy_eV_per_atom": 4.41, "band_gap_eV": 0.86, "gap_is_direct": true, "least_direct_gap_eV": 0.86, "density_g_per_cm3": 7.2, "volume_Å3_per_atom": 33.83, "magnetic_order": "none", "formation_energy_with_spin_orbit_eV_per_atom": -0.937, "band_gap_with_spin_orbit_eV": 0.83, "least_direct_gap_with_spin_orbit_eV": 0.83, "dimensions_of_bonding": 3, "is_polar": false, "nearest_neighbours_Å": {"Sn–Te": 2.99, "Th–Te": 3.17}, "neighbours": {"Th": "8 Te at 3.17 to 3.30 Å", "Sn": "6 Te at 2.99 to 3.52 Å", "Te1": "2 Sn at 3.15 Å and 3 Th (2 at 3.29 and 1 at 3.30 Å)", "Te2": "3 Th (2 at 3.17 and 1 at 3.22 Å) and 1 Sn at 3.52 Å", "Te3": "3 Sn (1 at 2.99 and 2 at 3.22 Å) and 2 Th at 3.29 Å"}, "lowest_mixture_of_other_formulas": [{"formula": "ThTe2", "space_group": "Pnma", "share_of_atoms": 0.6, "formation_energy_eV_per_atom": -1.425, "structure_is_by_analogy": true}, {"formula": "SnTe", "space_group": "Fm-3m", "share_of_atoms": 0.4, "formation_energy_eV_per_atom": -0.283, "structure_is_from": "the Materials Project"}], "energy_above_that_mixture_meV_per_atom": 21}, "notes_on_the_results": {"notes": ["Through its 8 Te, Th shares faces with 2 Th and 1 Sn, edges with 4 Th and 3 Sn, and corners with 6 Sn. Through its 6 Te, Sn shares a face with 1 Th, edges with 3 Th and 4 Sn, and corners with 6 Th.", "No moments survive from a start with parallel spins.", "The band gap is direct, at Γ."], "on_the_method": {"known_error": "On compounds with a large volume per atom in our tests, it missed measured formation enthalpies by 0.06 eV per atom and volumes by 1.7% on average. Its competing phases and elements may have used any of our builds. Put on one zero, their energies agreed within 0.13 meV per atom in nine of ten, but about one magnetic run in fifty ended in another state."}}, "run_times": {"relaxation_and_ground_state": ["The learned potential PET-MAD, first guess at the structure, which DFT may not use (10 atoms): 15 s on 4 vCPUs (Intel Xeon).", "Our DFT code, r²SCAN+rVV10 single point, 2 runs (10 atoms): 10 s (36 k-points) and 29 s (32 k-points, spin-polarised) on 4 vCPUs.", "Our DFT code, r²SCAN+rVV10 single point (10 atoms, 192 k-points): 15 s on 16 vCPUs (Intel Xeon).", "Our DFT code, r²SCAN+rVV10 relaxation, 2 runs (10 atoms): 25 s (60 k-points, 10 steps) and 33 s (120 k-points, 5 steps) on 16 vCPUs (Intel Xeon).", "Our DFT code, r²SCAN+rVV10 single point with band energies, 2 runs (10 atoms, 72 k-points): 9 s (bands at 21 k-points) and 12 s (bands at 134 k-points) on 16 vCPUs (Intel Xeon).", "Our DFT code, r²SCAN+rVV10+SOC single point with band energies (10 atoms, 36 k-points, bands at 13 k-points): 19 s on 16 vCPUs (Intel Xeon).", "Together these used 34 vCPU-minutes."]}}